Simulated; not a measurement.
{"material": "amorphous GeO₂ on 3C-SiC", "family": "amorphous insulators on silicon, germanium and other cubic channels", "design": {"channel": "3C-SiC", "host": "Ge", "guest": null, "share": 0.2, "nitrogen": 0}, "what": "one periodic stack of amorphous GeO₂ and 3C-SiC(001), with two interfaces", "formula": "C60Ge30O80Si70", "method": "A stack is periodic, with two abrupt interfaces on 3C-SiC(001), and has no native oxide, interlayer, hydrogen or fixed charge. Both of the channel's faces end in Si. The insulator has just enough extra anions to take the electrons of the faces' cut bonds. The insulator was melted and quenched between the faces by the learned potential PET-MAD, with every mass set to 25 u, under restraints that keep the channel whole, its back bonds free of anions, the anions apart and the film unpolarised. Then r²SCAN relaxed it for up to about eight steps at one k-point, with the channel's inner planes held, and lined up the two sides by the potentials at their atoms. The insulator's edges are medians over 6 cells of the glass alone, which PET-MAD quenched and r²SCAN relaxed. They are from PBE0 with 1/ε∞ of exact exchange, in one snapshot of PET-MAD's zero-point and 300 K vibrations. The channel's edges are HSE06's at r²SCAN's lattice, with the valence edge raised as spin–orbit coupling raises r²SCAN's. The code is our DFT code, but for the channel's lattice and spin–orbit shift and the glass's ε∞, which are VASP's.", "check_against_measurements": {"summary": "This method failed its check, against internal photoemission from one group on 12 channels and photoemission from seven groups on silicon. Between channels, a change in the insulator's conduction edge over the channel's valence edge was 0.68 eV off (root mean square), where 0.5 was allowed and predicting no change gives 0.70. A change of insulator was 0.69 eV off for electrons, against 0.64, and 0.87 for holes, against 0.92. Without silica, both were about twice as far off as predicting no change. Against internal photoemission, the conduction edges of insulators other than silica lay 0.5 eV too low on silicon, on average, and 0.5 eV too high on germanium. Barriers for holes were 0.7 eV too high on average, and Al₂O₃'s and HfO₂'s on silicon 0.9 to 2.3 eV too high. Nine of the alloy channels weren't compared, SiGe among them. The channel's gap, which the barrier for electrons subtracts, is unchecked, as are the density, the permittivity and the bonds.", "properties": {}}, "caveats": ["The potential feels no long-range field, and it sets where the ions near the interface end up, and so the interface's dipole. Melting eight pairs again in r²SCAN moved their mean barriers by up to 0.7 eV, and the standard errors leave that out.", "A stack has a gap if r²SCAN gives it over 0.3 eV at its one k-point. The others are averaged in, and the mean is unsound if they are the majority.", "By our own rule, a cell is partly crystallised if its cations' strongest Bragg peak is over half a perfect crystal's. Glassy ones have 0.15 to 0.4 of it, and some lie between.", "The hybrid's gaps of these glasses can miss those of real films by about 2 eV either way. Silica's is 9.9 eV against a measured 8.9 (Afanas'ev and Stesmans, 2000)."], "this_stack": {"electron_barrier_ev": 2.148, "hole_barrier_ev": 2.276, "r2scan_gap_at_one_k_point_ev": 0.086}, "mean_of_all_stacks": {"electron_barrier_ev": 0.73, "hole_barrier_ev": 3.694, "percent_with_a_gap": 80.0}, "partly_crystallised": false, "strongest_bragg_peak_of_the_cations": 0.287, "mean_atom_of_the_channel_faces": {"bonds_to_insulator_anions": 2.05, "bonds_to_insulator_cations": 0.0, "bonds_along_the_face": 0.0, "share_with_under_four_bonds": 0.0}, "largest_force_left_ev_angstrom": 0.093, "quench_ps": 14.1, "structure_from_learned_potential": {"lattice_angstrom": [[8.708, 4.354, 0.0], [-4.354, 8.708, 0.0], [0.0, 0.0, 32.694]], "sites_fractional": [["Si", 0.0061, 0.0018, 0.3977], ["Si", 0.2984, 0.1013, 0.3977], ["Si", 0.1816, 0.3955, 0.3964], ["Si", 0.464, 0.4931, 0.401], ["Si", 0.401, 0.797, 0.3955], ["Si", 0.6982, 0.9185, 0.4084], ["Si", 0.597, 0.1975, 0.4017], ["Si", 0.8925, 0.3025, 0.3986], ["Si", 0.8315, 0.6293, 0.4043], ["Si", 0.1189, 0.7051, 0.3952], ["C", 0.2445, 0.2485, 0.3647], ["C", 0.3516, 0.9515, 0.3651], ["C", 0.4464, 0.6438, 0.3648], ["C", 0.5433, 0.3511, 0.3687], ["C", 0.6496, 0.0522, 0.3677], ["C", 0.7543, 0.7591, 0.3689], ["C", 0.8462, 0.4606, 0.3693], ["C", 0.948, 0.1525, 0.3658], ["C", 0.0569, 0.8533, 0.3642], ["C", 0.1501, 0.5492, 0.3633], ["Si", 0.0966, 0.1992, 0.3323], ["Si", 0.2031, 0.902, 0.3318], ["Si", 0.2998, 0.598, 0.3313], ["Si", 0.3983, 0.2994, 0.3333], ["Si", 0.5035, 0.0008, 0.3335], ["Si", 0.6049, 0.6997, 0.3352], ["Si", 0.6959, 0.4047, 0.3355], ["Si", 0.7978, 0.0995, 0.3337], ["Si", 0.9, 0.8026, 0.3338], ["Si", 0.996, 0.5021, 0.333], ["C", 0.15, 0.05, 0.2996], ["C", 0.45, 0.15, 0.2996], ["C", 0.35, 0.45, 0.2996], ["C", 0.65, 0.55, 0.2996], ["C", 0.55, 0.85, 0.2996], ["C", 0.85, 0.95, 0.2996], ["C", 0.75, 0.25, 0.2996], ["C", 0.05, 0.35, 0.2996], ["C", 0.95, 0.65, 0.2996], ["C", 0.25, 0.75, 0.2996], ["Si", 0.0, 0.0, 0.2664], ["Si", 0.3, 0.1, 0.2664], ["Si", 0.2, 0.4, 0.2664], ["Si", 0.5, 0.5, 0.2664], ["Si", 0.4, 0.8, 0.2664], ["Si", 0.7, 0.9, 0.2664], ["Si", 0.6, 0.2, 0.2664], ["Si", 0.9, 0.3, 0.2664], ["Si", 0.8, 0.6, 0.2664], ["Si", 0.1, 0.7, 0.2664], ["C", 0.25, 0.25, 0.2331], ["C", 0.35, 0.95, 0.2331], ["C", 0.45, 0.65, 0.2331], ["C", 0.55, 0.35, 0.2331], ["C", 0.65, 0.05, 0.2331], ["C", 0.75, 0.75, 0.2331], ["C", 0.85, 0.45, 0.2331], ["C", 0.95, 0.15, 0.2331], ["C", 0.05, 0.85, 0.2331], ["C", 0.15, 0.55, 0.2331], ["Si", 0.1, 0.2, 0.1998], ["Si", 0.2, 0.9, 0.1998], ["Si", 0.3, 0.6, 0.1998], ["Si", 0.4, 0.3, 0.1998], ["Si", 0.5, 1.0, 0.1998], ["Si", 0.6, 0.7, 0.1998], ["Si", 0.7, 0.4, 0.1998], ["Si", 0.8, 0.1, 0.1998], ["Si", 0.9, 0.8, 0.1998], ["Si", 1.0, 0.5, 0.1998], ["C", 0.15, 0.05, 0.1665], ["C", 0.45, 0.15, 0.1665], ["C", 0.35, 0.45, 0.1665], ["C", 0.65, 0.55, 0.1665], ["C", 0.55, 0.85, 0.1665], ["C", 0.85, 0.95, 0.1665], ["C", 0.75, 0.25, 0.1665], ["C", 0.05, 0.35, 0.1665], ["C", 0.95, 0.65, 0.1665], ["C", 0.25, 0.75, 0.1665], ["Si", 0.0, 0.0, 0.1332], ["Si", 0.3, 0.1, 0.1332], ["Si", 0.2, 0.4, 0.1332], ["Si", 0.5, 0.5, 0.1332], ["Si", 0.4, 0.8, 0.1332], ["Si", 0.7, 0.9, 0.1332], ["Si", 0.6, 0.2, 0.1332], ["Si", 0.9, 0.3, 0.1332], ["Si", 0.8, 0.6, 0.1332], ["Si", 0.1, 0.7, 0.1332], ["C", 0.25, 0.25, 0.0999], ["C", 0.35, 0.95, 0.0999], ["C", 0.45, 0.65, 0.0999], ["C", 0.55, 0.35, 0.0999], ["C", 0.65, 0.05, 0.0999], ["C", 0.75, 0.75, 0.0999], ["C", 0.85, 0.45, 0.0999], ["C", 0.95, 0.15, 0.0999], ["C", 0.05, 0.85, 0.0999], ["C", 0.15, 0.55, 0.0999], ["Si", 0.0972, 0.2013, 0.066], ["Si", 0.1994, 0.9013, 0.0638], ["Si", 0.3024, 0.5983, 0.0677], ["Si", 0.399, 0.2945, 0.0664], ["Si", 0.496, 0.9965, 0.0648], ["Si", 0.6014, 0.6984, 0.0671], ["Si", 0.6996, 0.4005, 0.0676], ["Si", 0.7991, 0.1025, 0.0666], ["Si", 0.9019, 0.8065, 0.0653], ["Si", 0.9991, 0.5073, 0.0675], ["C", 0.1394, 0.053, 0.0284], ["C", 0.4406, 0.1435, 0.0297], ["C", 0.3526, 0.4472, 0.0358], ["C", 0.6529, 0.5485, 0.0345], ["C", 0.5522, 0.8444, 0.0328], ["C", 0.8486, 0.9571, 0.0316], ["C", 0.7467, 0.2533, 0.034], ["C", 0.0477, 0.3593, 0.0359], ["C", 0.9541, 0.6581, 0.032], ["C", 0.258, 0.7449, 0.033], ["Si", 0.973, 0.0351, 0.9929], ["Si", 0.2756, 0.122, 0.9928], ["Si", 0.199, 0.4079, 0.0042], ["Si", 0.506, 0.4826, 0.0029], ["Si", 0.4167, 0.7658, 0.9995], ["Si", 0.6996, 0.9013, 0.9997], ["Si", 0.5986, 0.1949, 0.0008], ["Si", 0.8939, 0.3252, 0.0034], ["Si", 0.7984, 0.6092, 0.0012], ["Si", 0.1137, 0.6884, 0.9993], ["O", 0.3973, 0.8615, 0.9605], ["O", 0.2721, 0.0283, 0.649], ["Ge", 0.1018, 0.045, 0.664], ["O", 0.4234, 0.4958, 0.6846], ["Ge", 0.9272, 0.7906, 0.6889], ["O", 0.7796, 0.8804, 0.6746], ["O", 0.4298, 0.0451, 0.5195], ["O", 0.0406, 0.3482, 0.4213], ["O", 0.2666, 0.7134, 0.6532], ["O", 0.6243, 0.5688, 0.8072], ["O", 0.4907, 0.8974, 0.8576], ["Ge", 0.4343, 0.0892, 0.661], ["O", 0.1217, 0.0702, 0.5152], ["O", 0.699, 0.703, 0.8803], ["Ge", 0.9604, 0.0268, 0.7491], ["O", 0.5575, 0.7903, 0.5003], ["O", 0.9061, 0.616, 0.6787], ["O", 0.4145, 0.2233, 0.6952], ["O", 0.5451, 0.5335, 0.4413], ["Ge", 0.7903, 0.2942, 0.7536], ["O", 0.5525, 0.3415, 0.9777], ["O", 0.7703, 0.6653, 0.4493], ["Ge", 0.1351, 0.236, 0.5406], ["O", 0.9465, 0.8486, 0.7397], ["O", 0.2405, 0.0551, 0.9477], ["O", 0.4399, 0.1554, 0.4217], ["Ge", 0.6218, 0.6424, 0.4771], ["O", 0.3788, 0.6951, 0.7962], ["O", 0.1912, 0.5974, 0.5815], ["Ge", 0.8998, 0.0616, 0.9001], ["O", 0.5097, 0.1116, 0.6117], ["Ge", 0.9853, 0.6029, 0.8183], ["Ge", 0.9615, 0.4435, 0.6825], ["O", 0.3815, 0.5445, 0.5174], ["Ge", 0.0977, 0.8949, 0.5329], ["O", 0.1543, 0.542, 0.9777], ["O", 0.2503, 0.9043, 0.8188], ["O", 0.5615, 0.7077, 0.6559], ["Ge", 0.3587, 0.7778, 0.8457], ["O", 0.5415, 0.2955, 0.5439], ["Ge", 0.8109, 0.3547, 0.8567], ["O", 0.1359, 0.4403, 0.668], ["Ge", 0.9531, 0.1884, 0.6208], ["O", 0.873, 0.6135, 0.7763], ["O", 0.7461, 0.9976, 0.8816], ["Ge", 0.2058, 0.5677, 0.5288], ["O", 0.6485, 0.0496, 0.9774], ["O", 0.847, 0.4649, 0.9779], ["O", 0.8285, 0.0619, 0.6085], ["Ge", 0.2568, 0.7528, 0.6019], ["O", 0.8769, 0.2391, 0.8934], ["O", 0.154, 0.7356, 0.5085], ["O", 0.2827, 0.2276, 0.5709], ["O", 0.0014, 0.0426, 0.8003], ["Ge", 0.5219, 0.4714, 0.5444], ["Ge", 0.6196, 0.8261, 0.6911], ["O", 0.7931, 0.2901, 0.807], ["O", 0.1531, 0.0511, 0.4208], ["Ge", 0.591, 0.5714, 0.8604], ["O", 0.5435, 0.8298, 0.4187], ["O", 0.6625, 0.5327, 0.5169], ["O", 0.9317, 0.3808, 0.7319], ["O", 0.4593, 0.6185, 0.9777], ["O", 0.7464, 0.2584, 0.4219], ["O", 0.9215, 0.496, 0.8569], ["Ge", 0.2586, 0.5646, 0.6823], ["O", 0.371, 0.4108, 0.7647], ["O", 0.2054, 0.626, 0.7298], ["O", 0.0572, 0.0097, 0.8799], ["Ge", 0.4465, 0.1565, 0.5626], ["O", 0.3168, 0.4426, 0.4218], ["O", 0.9207, 0.8769, 0.5372], ["O", 0.1359, 0.4024, 0.515], ["O", 0.992, 0.7689, 0.8382], ["Ge", 0.5804, 0.97, 0.4984], ["O", 0.5158, 0.9701, 0.6925], ["O", 0.2458, 0.279, 0.9771], ["O", 0.2592, 0.751, 0.4201], ["Ge", 0.7946, 0.9438, 0.57], ["O", 0.2359, 0.7928, 0.8889], ["Ge", 0.6657, 0.8629, 0.8574], ["O", 0.4237, 0.6178, 0.8713], ["O", 0.6864, 0.0339, 0.5372], ["O", 0.4216, 0.8003, 0.5848], ["O", 0.6295, 0.7243, 0.7346], ["O", 0.5411, 0.5391, 0.5932], ["Ge", 0.5671, 0.714, 0.6035], ["O", 0.048, 0.8718, 0.6582], ["O", 0.9892, 0.6551, 0.4213], ["O", 0.8694, 0.9494, 0.4214], ["Ge", 0.2811, 0.5657, 0.7754], ["O", 0.8092, 0.1207, 0.7395], ["O", 0.1427, 0.5266, 0.8074], ["Ge", 0.0829, 0.9238, 0.833], ["O", 0.9215, 0.976, 0.9486], ["O", 0.7467, 0.7524, 0.9777], ["Ge", 0.4679, 0.3708, 0.7207], ["O", 0.1633, 0.8924, 0.5828], ["O", 0.1067, 0.8048, 0.9644], ["Ge", 0.7131, 0.6969, 0.7807], ["O", 0.9939, 0.256, 0.5724], ["O", 0.8801, 0.3304, 0.6477], ["O", 0.6517, 0.4109, 0.8769], ["O", 0.7173, 0.7912, 0.5867], ["O", 0.9486, 0.1959, 0.9777], ["O", 0.6528, 0.0189, 0.4513], ["Ge", 0.2398, 0.8804, 0.9335], ["O", 0.7196, 0.8555, 0.806], ["O", 0.6434, 0.3654, 0.7312], ["O", 0.0897, 0.0896, 0.7162]]}, "structure_after_r2scan": {"lattice_angstrom": [[8.708, 4.354, 0.0], [-4.354, 8.708, 0.0], [0.0, 0.0, 32.694]], "sites_fractional": [["Si", 0.0037, 0.9992, 0.3976], ["Si", 0.2973, 0.1008, 0.3981], ["Si", 0.182, 0.3955, 0.3964], ["Si", 0.4647, 0.4915, 0.4014], ["Si", 0.4046, 0.7984, 0.396], ["Si", 0.686, 0.9456, 0.4178], ["Si", 0.5926, 0.2076, 0.3995], ["Si", 0.8931, 0.3004, 0.3989], ["Si", 0.8374, 0.6202, 0.4046], ["Si", 0.1216, 0.7043, 0.3956], ["C", 0.2444, 0.2479, 0.3652], ["C", 0.3518, 0.9513, 0.3659], ["C", 0.448, 0.6441, 0.366], ["C", 0.5419, 0.3546, 0.3674], ["C", 0.6489, 0.0526, 0.3695], ["C", 0.7637, 0.7297, 0.3632], ["C", 0.8475, 0.4583, 0.3687], ["C", 0.9475, 0.1508, 0.3664], ["C", 0.0569, 0.8523, 0.3648], ["C", 0.1507, 0.5493, 0.3637], ["Si", 0.0971, 0.1987, 0.3324], ["Si", 0.2036, 0.902, 0.332], ["Si", 0.3002, 0.598, 0.3316], ["Si", 0.3964, 0.2996, 0.3328], ["Si", 0.5024, 0.0006, 0.334], ["Si", 0.6002, 0.6972, 0.3341], ["Si", 0.6966, 0.4044, 0.3347], ["Si", 0.7978, 0.0989, 0.3342], ["Si", 0.9058, 0.8029, 0.3324], ["Si", 0.9982, 0.5017, 0.3328], ["C", 0.15, 0.05, 0.2996], ["C", 0.45, 0.15, 0.2996], ["C", 0.35, 0.45, 0.2996], ["C", 0.65, 0.55, 0.2996], ["C", 0.55, 0.85, 0.2996], ["C", 0.85, 0.95, 0.2996], ["C", 0.75, 0.25, 0.2996], ["C", 0.05, 0.35, 0.2996], ["C", 0.95, 0.65, 0.2996], ["C", 0.25, 0.75, 0.2996], ["Si", 0.0, 0.0, 0.2664], ["Si", 0.3, 0.1, 0.2664], ["Si", 0.2, 0.4, 0.2664], ["Si", 0.5, 0.5, 0.2664], ["Si", 0.4, 0.8, 0.2664], ["Si", 0.7, 0.9, 0.2664], ["Si", 0.6, 0.2, 0.2664], ["Si", 0.9, 0.3, 0.2664], ["Si", 0.8, 0.6, 0.2664], ["Si", 0.1, 0.7, 0.2664], ["C", 0.25, 0.25, 0.2331], ["C", 0.35, 0.95, 0.2331], ["C", 0.45, 0.65, 0.2331], ["C", 0.55, 0.35, 0.2331], ["C", 0.65, 0.05, 0.2331], ["C", 0.75, 0.75, 0.2331], ["C", 0.85, 0.45, 0.2331], ["C", 0.95, 0.15, 0.2331], ["C", 0.05, 0.85, 0.2331], ["C", 0.15, 0.55, 0.2331], ["Si", 0.1, 0.2, 0.1998], ["Si", 0.2, 0.9, 0.1998], ["Si", 0.3, 0.6, 0.1998], ["Si", 0.4, 0.3, 0.1998], ["Si", 0.5, 1.0, 0.1998], ["Si", 0.6, 0.7, 0.1998], ["Si", 0.7, 0.4, 0.1998], ["Si", 0.8, 0.1, 0.1998], ["Si", 0.9, 0.8, 0.1998], ["Si", 1.0, 0.5, 0.1998], ["C", 0.15, 0.05, 0.1665], ["C", 0.45, 0.15, 0.1665], ["C", 0.35, 0.45, 0.1665], ["C", 0.65, 0.55, 0.1665], ["C", 0.55, 0.85, 0.1665], ["C", 0.85, 0.95, 0.1665], ["C", 0.75, 0.25, 0.1665], ["C", 0.05, 0.35, 0.1665], ["C", 0.95, 0.65, 0.1665], ["C", 0.25, 0.75, 0.1665], ["Si", 0.0, 0.0, 0.1332], ["Si", 0.3, 0.1, 0.1332], ["Si", 0.2, 0.4, 0.1332], ["Si", 0.5, 0.5, 0.1332], ["Si", 0.4, 0.8, 0.1332], ["Si", 0.7, 0.9, 0.1332], ["Si", 0.6, 0.2, 0.1332], ["Si", 0.9, 0.3, 0.1332], ["Si", 0.8, 0.6, 0.1332], ["Si", 0.1, 0.7, 0.1332], ["C", 0.25, 0.25, 0.0999], ["C", 0.35, 0.95, 0.0999], ["C", 0.45, 0.65, 0.0999], ["C", 0.55, 0.35, 0.0999], ["C", 0.65, 0.05, 0.0999], ["C", 0.75, 0.75, 0.0999], ["C", 0.85, 0.45, 0.0999], ["C", 0.95, 0.15, 0.0999], ["C", 0.05, 0.85, 0.0999], ["C", 0.15, 0.55, 0.0999], ["Si", 0.0978, 0.2002, 0.066], ["Si", 0.1999, 0.8997, 0.0639], ["Si", 0.3025, 0.5979, 0.0674], ["Si", 0.3993, 0.2937, 0.0662], ["Si", 0.4967, 0.9963, 0.0648], ["Si", 0.6016, 0.698, 0.067], ["Si", 0.6997, 0.4002, 0.0675], ["Si", 0.7988, 0.1023, 0.0667], ["Si", 0.9024, 0.8048, 0.0653], ["Si", 0.9999, 0.5059, 0.0671], ["C", 0.141, 0.0505, 0.0292], ["C", 0.4413, 0.1422, 0.0298], ["C", 0.353, 0.4461, 0.0358], ["C", 0.6533, 0.5482, 0.0347], ["C", 0.5528, 0.8444, 0.0334], ["C", 0.8485, 0.9558, 0.0328], ["C", 0.7465, 0.2527, 0.0344], ["C", 0.048, 0.3565, 0.0359], ["C", 0.9558, 0.657, 0.0317], ["C", 0.2582, 0.7443, 0.033], ["Si", 0.976, 0.0328, 0.996], ["Si", 0.2775, 0.1164, 0.9927], ["Si", 0.2001, 0.4032, 0.0044], ["Si", 0.5058, 0.4832, 0.003], ["Si", 0.4176, 0.7677, 0.9999], ["Si", 0.6999, 0.9007, 0.0005], ["Si", 0.5993, 0.1946, 0.001], ["Si", 0.8941, 0.3219, 0.0036], ["Si", 0.7996, 0.6075, 0.0014], ["Si", 0.1169, 0.6847, 0.9985], ["O", 0.4012, 0.8677, 0.9619], ["O", 0.3334, 0.9667, 0.6571], ["Ge", 0.1616, 0.9748, 0.6714], ["O", 0.4816, 0.4144, 0.6901], ["Ge", 0.9896, 0.7204, 0.6967], ["O", 0.8387, 0.8076, 0.6836], ["O", 0.4885, 0.9814, 0.5401], ["O", 0.0398, 0.3485, 0.4213], ["O", 0.3326, 0.6443, 0.6609], ["O", 0.6823, 0.498, 0.8153], ["O", 0.5494, 0.8439, 0.8617], ["Ge", 0.493, 0.0215, 0.6739], ["O", 0.2004, 0.0065, 0.5241], ["O", 0.7565, 0.6503, 0.8851], ["Ge", 0.0165, 0.9595, 0.7561], ["O", 0.5786, 0.7448, 0.5035], ["O", 0.9695, 0.5467, 0.685], ["O", 0.4718, 0.1431, 0.7119], ["O", 0.5484, 0.5103, 0.4426], ["Ge", 0.8479, 0.2261, 0.7592], ["O", 0.5532, 0.3417, 0.9783], ["O", 0.7668, 0.6503, 0.4477], ["Ge", 0.2052, 0.1727, 0.5495], ["O", 0.0128, 0.7804, 0.7471], ["O", 0.2406, 0.0485, 0.948], ["O", 0.4431, 0.1544, 0.4213], ["Ge", 0.6389, 0.5955, 0.4805], ["O", 0.4401, 0.6345, 0.8049], ["O", 0.2646, 0.5257, 0.5888], ["Ge", 0.9479, 0.0143, 0.9022], ["O", 0.5738, 0.0655, 0.6265], ["Ge", 0.042, 0.5419, 0.8222], ["Ge", 0.0225, 0.3739, 0.6893], ["O", 0.4524, 0.4788, 0.5238], ["Ge", 0.1768, 0.8298, 0.5413], ["O", 0.1552, 0.536, 0.9783], ["O", 0.3069, 0.8448, 0.8229], ["O", 0.6297, 0.6313, 0.6613], ["Ge", 0.415, 0.7249, 0.8537], ["O", 0.611, 0.2291, 0.5522], ["Ge", 0.8625, 0.3016, 0.8602], ["O", 0.1973, 0.3709, 0.6757], ["Ge", 0.0149, 0.1188, 0.6278], ["O", 0.9292, 0.5448, 0.7801], ["O", 0.807, 0.9498, 0.8771], ["Ge", 0.2767, 0.5007, 0.536], ["O", 0.6515, 0.0493, 0.9781], ["O", 0.847, 0.4621, 0.9784], ["O", 0.8892, 0.9943, 0.6139], ["Ge", 0.3303, 0.6808, 0.6095], ["O", 0.9487, 0.1879, 0.8926], ["O", 0.2303, 0.67, 0.5162], ["O", 0.3452, 0.1812, 0.5832], ["O", 0.0564, 0.9799, 0.8074], ["Ge", 0.599, 0.4055, 0.5481], ["Ge", 0.6785, 0.7481, 0.6983], ["O", 0.8407, 0.2265, 0.8122], ["O", 0.1502, 0.0497, 0.421], ["Ge", 0.6471, 0.5144, 0.8683], ["O", 0.5545, 0.8326, 0.4172], ["O", 0.7155, 0.4746, 0.5125], ["O", 0.993, 0.3086, 0.7383], ["O", 0.4602, 0.62, 0.9784], ["O", 0.7443, 0.2555, 0.4214], ["O", 0.9719, 0.4419, 0.8608], ["Ge", 0.3215, 0.494, 0.6895], ["O", 0.4353, 0.3513, 0.7735], ["O", 0.273, 0.5621, 0.7367], ["O", 0.1089, 0.9386, 0.8876], ["Ge", 0.5082, 0.1081, 0.5782], ["O", 0.3166, 0.4428, 0.4219], ["O", 0.0002, 0.8102, 0.5448], ["O", 0.2058, 0.3358, 0.5223], ["O", 0.0441, 0.7075, 0.8424], ["Ge", 0.623, 0.9185, 0.5101], ["O", 0.5708, 0.8888, 0.7007], ["O", 0.2461, 0.2735, 0.9777], ["O", 0.262, 0.752, 0.4205], ["Ge", 0.867, 0.8756, 0.5748], ["O", 0.2908, 0.7497, 0.8946], ["Ge", 0.7229, 0.8059, 0.8596], ["O", 0.4808, 0.5649, 0.8795], ["O", 0.7675, 0.959, 0.5382], ["O", 0.4943, 0.7227, 0.5909], ["O", 0.68, 0.6385, 0.7402], ["O", 0.6368, 0.4695, 0.596], ["Ge", 0.6433, 0.6431, 0.6093], ["O", 0.1067, 0.8027, 0.6647], ["O", 0.9915, 0.6561, 0.422], ["O", 0.8594, 0.9414, 0.4196], ["Ge", 0.3438, 0.5051, 0.7833], ["O", 0.8649, 0.0514, 0.7459], ["O", 0.2014, 0.467, 0.8136], ["Ge", 0.14, 0.8575, 0.8383], ["O", 0.9366, 0.9591, 0.9527], ["O", 0.7474, 0.7517, 0.9785], ["Ge", 0.5275, 0.3023, 0.7298], ["O", 0.2396, 0.8237, 0.5913], ["O", 0.1183, 0.7891, 0.9609], ["Ge", 0.7667, 0.6221, 0.7863], ["O", 0.0587, 0.1859, 0.5794], ["O", 0.9424, 0.2612, 0.6541], ["O", 0.7091, 0.3537, 0.8848], ["O", 0.7891, 0.7235, 0.5908], ["O", 0.9444, 0.189, 0.9786], ["O", 0.6536, 0.0053, 0.4636], ["Ge", 0.2466, 0.8729, 0.9312], ["O", 0.7723, 0.7859, 0.808], ["O", 0.7052, 0.3014, 0.7358], ["O", 0.1446, 0.0238, 0.723]]}, "definitions": "The barrier for holes is the channel's valence edge less the insulator's, and that for electrons is the insulator's conduction edge less the channel's. By our own rule, the glass's valence edge passes over one filled level for every 20 anions, which in oxides usually puts it 0.2 to 0.7 eV under the highest, and with nitrogen can put it further. Its conduction edge passes over up to as many empty levels that are spread over fewer than ten atoms.", "run_times": ["r²SCAN and HSE06 on the channel's crystal in our DFT code (8 atoms): 9 s on 16 vCPUs (AMD EPYC).", "melt, quench and vibrations of the glass with PET-MAD, 6 runs (114 atoms): 2,234 to 2,953 s each on 4 vCPUs (AMD EPYC).", "r²SCAN relaxation of the glass in our DFT code, 6 runs (114 atoms): 148 to 634 s each on 16 vCPUs (AMD EPYC, Intel Xeon).", "levels of the glass in our DFT code, once with HSE06 and twice with dielectric-dependent PBE0, 6 runs (114 atoms): 408 to 4,064 s each on 16 vCPUs (AMD EPYC, Intel Xeon).", "melt and quench of the insulator on the channel with PET-MAD, 10 runs (240 atoms): 772 to 3,277 s each on 16 vCPUs (AMD EPYC, Intel Xeon).", "r²SCAN relaxation of the stack in our DFT code, 10 runs (240 atoms): 94 to 391 s each on 16 vCPUs (AMD EPYC, Intel Xeon)."]}